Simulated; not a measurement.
{"formula": "NbOCl3", "space_group": "P-42_1m", "property": "Bader charges", "method": {"name": "r²SCAN+rVV10, with Bader's analysis of the density", "program": "our DFT code", "known_error": "In our tests on over 100 crystals, our DFT code's and VASP's mean charges of an element differed by 0.01 e in the median, and by about 0.3 e at most, in perchlorates, where our DFT code's match a calculation with all the electrons."}, "notes": ["Sites are numbered by element in the order of the structure's list, and are given only where an element's atoms differ by 0.05 e or more.", "A Bader charge is not an oxidation state: in a salt it's usually smaller, and in an alloy it also counts how the atoms share the space.", "Our own script averages the atoms' charges, and gives any maximum of the density on a bond between two like atoms of a non-metal or metalloid to those atoms.", "The remaining notes are on the crystal's structure and ground state.", "The gap of a halide in r²SCAN+rVV10 is typically 25 to 35% too narrow, by our tests."], "structure": {"cell": {"a": 10.84, "c": 3.879}, "sites": [["Nb", "4e", 0.1276, 0.6276, 0.2025], ["O", "4e", 0.1154, 0.6154, 0.746], ["Cl", "4e", 0.3939, 0.8939, 0.7393], ["Cl", "8f", 0.107, 0.8363, 0.2532]], "relaxed_in": "r²SCAN+rVV10", "starting_structure": "a measured one from the Crystallography Open Database"}, "values": {"mean_charges_e": {"Nb": 2.6, "O": -1.06, "Cl": -0.51}, "charges_of_unlike_sites_e": {"Cl1": -0.59, "Cl2": -0.47}, "mean_basin_volumes_Å3": {"Nb": 10.4, "O": 14.8, "Cl": 29.6}}, "ground_state": {"method": "r²SCAN+rVV10", "program": "our DFT code", "energy_above_hull_meV_per_atom": 0, "magnetic_order": "none"}, "run_times": {"this_property": ["Our DFT code, r²SCAN+rVV10 single point with Bader charges (20 atoms, 80 k-points): 34 s on 4 vCPUs (AMD EPYC)."]}}